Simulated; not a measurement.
{"formula": "Ba(OH)Br", "space_group": "Pnma", "property": "relaxed structure and formation energy", "method": {"name": "r²SCAN", "program": "dft", "known_error": "On oxides and halides in our tests, it missed measured formation enthalpies by 0.07 eV per atom and volumes by 1% on average. Its competing phases and elements may have used one too. Put on one zero, their energies agreed within 0.13 meV per atom in nine of ten, but about one magnetic run in fifty ended in another state."}, "notes": ["A learned potential took the relaxation's first steps, and DFT finished it. No distortion of lower symmetry was looked for, except any that an order of spins or orbitals brings, so the crystal may be unstable against one.", "The hull is built from a list of measured and predicted phases of these elements, in the same method. Most of those were relaxed by a learned potential and then loosely by DFT, which in a few left the potential's cell as it was.", "The formation energy leaves out zero-point energy, which matters with so much hydrogen.", "The formation energy is relative to bcc Ba, O₂ molecules, H₂ molecules and solid Br₂.", "Our list of phases has no other structure of this formula, so none was compared.", "The gap in r²SCAN is typically 20 to 30% too narrow, by our tests."], "values": {"formation_energy_eV_per_atom": -2.215, "energy_above_hull_meV_per_atom": 0, "cohesive_energy_eV_per_atom": 4.35, "band_gap_eV": 5.06, "gap_is_direct": true, "least_direct_gap_eV": 5.06, "density_g_per_cm3": 4.43, "volume_Å3_per_atom": 21.96, "magnetic_order": "none", "dimensions_of_bonding": 3, "is_polar": false, "nearest_neighbours_Å": {"O–H": 0.96, "Ba–O": 2.61, "H–Br": 2.93}, "neighbours": {"Ba": "3 O (1 at 2.61 and 2 at 2.62 Å) and 5 Br (1 at 3.49 and 4 at 3.50 Å) [BaO₃Br₅ square antiprism]", "O": "1 H at 0.96 Å and 3 Ba (1 at 2.61 and 2 at 2.62 Å)", "H": "1 O at 0.96 Å, facing 2 Br at 2.93 Å (O–H···Br 130°)", "Br": "2 H at 2.93 Å (bonded to other atoms) and 5 Ba (1 at 3.49 and 4 at 3.50 Å)"}, "lowest_mixture_of_other_formulas": [{"formula": "Ba4OBr6", "space_group": "P6_3mc", "share_of_atoms": 0.423, "formation_energy_eV_per_atom": -2.667, "structure_is_from": "the Materials Project"}, {"formula": "Ba(OH)2", "space_group": "P2_1/c", "share_of_atoms": 0.385, "formation_energy_eV_per_atom": -1.939, "structure_is_from": "the Materials Project"}, {"formula": "Ba(OH)Br·2H2O", "space_group": "P4/nmm", "share_of_atoms": 0.192, "formation_energy_eV_per_atom": -1.531, "structure_is_from": "the Materials Project"}], "energy_above_that_mixture_meV_per_atom": -47}, "structure": {"cell": {"a": 7.606, "b": 4.391, "c": 10.523}, "sites": [["Ba", "4c", 0.1966, 0.25, 0.0919], ["O", "4c", 0.3612, 0.25, 0.4624], ["H", "4c", 0.2645, 0.25, 0.4032], ["Br", "4c", 0.4654, 0.25, 0.8227]], "relaxed_in": "r²SCAN", "before_relaxation": {"source": "a calculated one from the Materials Project", "space_group": "Pnma", "cell": {"a": 7.623, "b": 4.41, "c": 10.509}, "sites": [["Ba", "4c", 0.1974, 0.25, 0.0921], ["O", "4c", 0.36, 0.25, 0.46], ["H", "4c", 0.2619, 0.25, 0.4017], ["Br", "4c", 0.4643, 0.25, 0.823]]}}, "notes_on_the_results": {"notes": ["Through its 3 O and 5 Br, Ba shares faces with 2 Ba, edges with 6 Ba, and corners with 8 Ba.", "The relaxed crystal is itself among the listed phases, one from the Materials Project, and the Materials Project or the COD lists a sample in its space group.", "No moments survive from a start with parallel spins.", "The band gap is direct, at Γ."]}, "run_times": {"relaxation_and_ground_state": ["r²SCAN single point, 2 runs (16 atoms): 14 s (36 k-points, spin-polarised) and 14 s (120 k-points) on 4 vCPUs (AMD EPYC).", "r²SCAN relaxation (16 atoms, 36 k-points, 5 steps): 14 s on 4 vCPUs (AMD EPYC).", "r²SCAN single point with band energies (16 atoms, 36 k-points, bands at 54 k-points): 9 s on 16 vCPUs (AMD EPYC).", "r²SCAN single point with band energies (16 atoms, 36 k-points, bands at 4 k-points): 8 s on 4 vCPUs (AMD EPYC).", "Together these used 5.7 vCPU-minutes."]}}